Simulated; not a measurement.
{"formula": "PbMgI4", "space_group": "C2/m", "property": "spin–orbit splittings at the band edges", "method": {"name": "r²SCAN with spin–orbit coupling", "program": "dft", "known_error": "In our tests on 11 semiconductors with no atom heavier than tellurium, r²SCAN's split-off energies were typically 5% under the measured ones (in Carrier and Wei, arXiv:cond-mat/0403409), while its gaps are usually too narrow, and its spin splittings have had only one test against measurement (Sakano et al., arXiv:1205.3005)."}, "notes": ["The bands, and so the gap, were made self-consistent with spin–orbit coupling, with no atom moved.", "The crystal has an inversion, which with time reversal keeps every level twofold, so no band's spins are split.", "Coordinates of k are in the reciprocal axes of the conventional cell.", "The remaining notes are on the crystal's structure and ground state.", "Without spin–orbit coupling, the gap in r²SCAN+rVV10 of a halide of Tl or Pb is typically about 10% too narrow.", "With spin–orbit coupling a gap in r²SCAN+rVV10 is usually too narrow, so it needn't be nearer the real one than the gap without."], "structure": {"cell": {"a": 15.716, "b": 4.324, "c": 7.744, "beta": 118.03}, "sites": [["Pb", "2a", 0, 0, 0], ["Mg", "2d", 0, 0.5, 0.5], ["I", "4i", 0.1228, 0, 0.7651], ["I", "4i", 0.3715, 0, 0.6777]], "relaxed_in": "r²SCAN+rVV10", "starting_structure": "a calculated one from the Alexandria database"}, "values": {"r²SCAN_gap_without_the_coupling_eV": 2.93, "r²SCAN_gap_with_the_coupling_eV": 2.21, "valence_top_at": "zone-boundary point k = (0, 0, 0.5)", "conduction_bottom_at": "zone-boundary point k = (1, 0, 0)", "valence_spin_splitting_meV": 0, "valence_spin_splitting_coefficient_α_eV_Å": 0, "conduction_spin_splitting_meV": 0, "conduction_spin_splitting_coefficient_α_eV_Å": 0}, "ground_state": {"method": "r²SCAN+rVV10", "program": "dft", "energy_above_hull_meV_per_atom": 20, "magnetic_order": "none"}, "notes_on_the_results": {"notes": ["Without the coupling, the valence edge at the zone-boundary point k = (0, 0, 0.5) has three levels within 759 meV. With it, the second pair of levels there lies 563 meV lower than the first, and the third 996 meV lower. The closest fit to one threefold level has a split-off energy of 520 meV. That doesn't count as a value, since levels so far apart may be unrelated, and fit by chance.", "Without the coupling, the conduction edge isn't a threefold level that lies clear of the other bands, so it gets no split-off energy."]}, "run_times": {"this_property": ["r²SCAN single point, 2 runs (6 atoms): 8 s (48 k-points) and 31 s (200 k-points) on 4 vCPUs (Intel Xeon).", "r²SCAN single point with band energies, 2 runs (6 atoms, 48 k-points): 16 s (bands at 28 k-points) and 21 s (bands at 92 k-points) on 4 vCPUs (Intel Xeon).", "r²SCAN+SOC single point with band energies (6 atoms, 48 k-points, with a search for the band edges over many further k-points): 7 s on 16 vCPUs (AMD EPYC).", "Together these used 6.9 vCPU-minutes."]}}